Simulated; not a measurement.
{"material": "amorphous SiO₂/largely crystalline HfO₂ with an oxide layer of 50% Ga and 50% Sc, at 3.6×10¹⁴ cations/cm²", "family": "thinner and thicker dipole layers between amorphous silica and largely crystalline hafnia", "design": {"dopant": "Sc", "codopant": "Ga", "share": 50, "cations": 4}, "added_cations_1e14_per_cm2": {"Ga": 1.81, "Sc": 1.81}, "method": "Learned potentials made this structure. NEP89 quenched the two films, and PET-MAD relaxed them, and then, with every mass set to 25 u, melted the middle of the stack at 5000 K, held it at 3200 K for 4.5 ps, cooled it to 1400 K in 9 ps and then to 100 K, and relaxed it. r²SCAN at 500 eV (PAW, Γ point, dipole correction) then relaxed it for up to 12 steps, towards 0.12 eV/Å. Atoms tagged 0 stayed where the potentials put them, and those tagged 2 moved as one body. The undoped stacks' and crystalline oxides' values were calculated beforehand in the DFT code, with the same PAW files. A threshold shift is the vacuum step of a blank, which is the same stack with a layer of HfO₂, less this stack's. The blank's layer has as many cations as this one. What HSE06 adds to the blank is taken from a blank with eight. No cell was tested for whether bonds still join the silica to the hafnia.", "check_against_measurements": "At this dose the method failed its check. With La, Al and Y, mean shifts from the blank were 0.165 V off, where predicting no shift gives 0.166, though the three came out in the measured order. From the stack with no layer, which wasn't the check's zero, they were 0.05 V off. The measured values were interpolated or scaled from other doses, and the other elements and quantities are unchecked at this one. No measured shift was compared for Ga. Measured with Sc alone, in other stacks: −0.05 V for a whole film of its oxide, with fixed charge taken out (Adachi et al., ECS Transactions 11(4), 157, 2007).", "limits": "There is no silicon channel, gate metal or fixed charge, and the layer was put at the interface by hand. The potentials have no explicit long-range electrostatics. PET-MAD's energies favour large dipoles more than r²SCAN's do, so it probably exaggerates differences between layers. The slab's free faces can set its gap. The melt's height is fixed by an assumed volume for each oxide, which the added thickness mostly repeats.", "note": "This is one small glass. Its step scatters from glass to glass by 0.6 to 1.2 V, depending on the layer, so only the mean of many is a prediction. A state's shares are as the DFT code divides it among the atoms, and another division would give other shares.", "zero_of_the_shifts": "The blank only adds HfO₂ to HfO₂, which should shift nothing, yet its vacuum step lies 0.21 ± 0.05 V from that of the stack with no layer, for an unknown cause. So the zero of these shifts is unsure by about that much, and those from the blank were mostly more negative than the measured ones. This layer's mean shift is negative from the blank and positive from the stack with no layer, so the calculation doesn't show which way it moves a threshold.", "threshold_shift_of_all_cells_V": {"mean": -0.055, "standard_error": 0.077, "cells": 127, "mean_from_the_stack_with_no_layer": 0.153}, "r2SCAN": {"vacuum_step_hafnia_less_silica_eV": -1.228, "slab_gap_eV": 4.165, "highest_filled_state_shares": {"O": 0.95, "Si": 0.0, "Hf": 0.04, "Sc": 0.0, "Ga": 0.0}, "lowest_empty_state_shares": {"O": 0.56, "Si": 0.03, "Hf": 0.3, "Sc": 0.03, "Ga": 0.08}, "threshold_shift_V": -1.089, "largest_force_left_eV_per_angstrom": 0.1, "dopants": {"Ga": {"effective_coordination_number": 3.96, "oxygen_bond_angstrom": 1.865, "share_of_its_oxygens_on_Si": 0.0, "share_of_its_oxygens_on_Hf": 1.0}, "Sc": {"effective_coordination_number": 5.08, "oxygen_bond_angstrom": 2.062, "share_of_its_oxygens_on_Si": 0.18, "share_of_its_oxygens_on_Hf": 1.0}}, "Si_O_Si_bridges": 43, "oxygens_on_one_Si": 10, "O_O_bonds": 0}, "structure_from_the_learned_potentials": {"cell_angstrom": [10.5, 10.5, 28.0], "elements": "O O Si O Si O O O O O Si Si O O O O O O O Si O O Si O O O O O Si O O O O Si O Si O Si O O Si O O O Si O O O Si O Si Si Si Si Si O O O O O O O O O Si Si Si Si O Si O Si Hf O O O Hf Hf O O O O O O Hf Hf O O O O O O O O O O O O O O O Hf Hf O O Hf Hf O O Hf Hf O O O Hf O O Hf Hf Hf O Hf O O O O O Hf O O Hf Hf O Hf O O O O Hf Hf O O Hf Hf O Sc Ga O Ga Sc O O O O", "tags": "0001001101111000001110110011010100000101011001001011111111001111100000001122122121212221211112212222221121111222212211221121211222112111121211121111111111", "positions_angstrom": [[3.497, 2.172, 6.462], [4.709, 10.22, 8.789], [0.591, 2.062, 8.824], [7.552, 2.598, 9.636], [2.102, 1.363, 6.472], [1.678, 7.81, 5.364], [0.665, 2.025, 10.43], [3.133, 3.671, 11.068], [9.574, 1.588, 8.48], [8.481, 0.144, 10.624], [6.96, 4.068, 9.966], [9.427, 5.217, 11.665], [5.684, 3.963, 10.934], [1.025, 2.388, 5.806], [9.637, 4.157, 6.555], [4.038, 8.484, 6.016], [7.383, 0.137, 8.431], [5.687, 0.768, 6.622], [4.806, 8.539, 10.727], [4.347, 4.69, 11.495], [10.106, 6.216, 10.592], [10.448, 8.305, 9.097], [4.663, 1.007, 9.763], [8.07, 4.789, 10.896], [1.365, 6.654, 7.744], [8.922, 6.267, 8.175], [8.128, 7.99, 10.067], [2.337, 7.86, 10.02], [2.509, 8.99, 6.122], [10.494, 4.734, 16.195], [2.26, 10.498, 5.597], [3.266, 1.103, 10.573], [4.19, 7.248, 8.392], [8.236, 1.189, 9.299], [9.948, 6.637, 5.829], [6.011, 10.142, 7.763], [7.526, 5.428, 6.135], [3.902, 7.442, 9.972], [5.747, 3.474, 6.536], [4.927, 10.149, 12.993], [4.978, 2.168, 7.076], [9.206, 5.892, 13.144], [10.351, 3.915, 12.032], [4.911, 2.234, 8.719], [9.001, 5.64, 6.683], [6.9, 8.867, 12.167], [5.216, 6.1, 6.496], [1.629, 1.094, 8.02], [0.32, 2.372, 11.971], [0.963, 3.523, 8.184], [5.268, 8.724, 12.274], [9.372, 7.152, 9.459], [5.641, 1.029, 12.582], [3.112, 2.222, 11.73], [8.267, 9.113, 11.26], [4.116, 6.037, 10.686], [4.372, 7.726, 13.134], [1.802, 2.049, 12.673], [6.573, 4.87, 8.589], [2.074, 9.091, 7.674], [4.425, 8.077, 18.72], [5.795, 1.034, 10.95], [9.799, 1.437, 12.743], [4.29, 1.992, 12.877], [7.781, 0.894, 17.615], [6.244, 4.941, 6.982], [4.938, 7.596, 7.024], [1.471, 7.997, 8.67], [6.199, 8.6, 7.296], [1.042, 6.544, 6.145], [1.518, 5.007, 5.862], [0.704, 3.779, 6.581], [6.259, 8.992, 18.531], [4.652, 0.064, 18.888], [6.317, 6.624, 20.821], [9.817, 4.101, 20.631], [4.452, 6.472, 17.319], [8.067, 5.508, 21.113], [8.062, 9.387, 22.567], [7.934, 0.134, 19.047], [6.317, 4.099, 20.629], [8.685, 6.673, 15.676], [2.816, 6.623, 20.822], [6.986, 2.295, 17.661], [4.566, 5.509, 21.113], [1.065, 0.261, 21.099], [8.07, 6.948, 22.633], [5.679, 4.831, 16.797], [9.816, 1.38, 20.813], [3.361, 0.259, 16.701], [1.244, 2.746, 17.939], [6.542, 10.462, 16.978], [4.519, 5.326, 19.026], [4.564, 9.388, 22.571], [4.566, 6.948, 22.636], [1.219, 5.521, 18.911], [6.314, 9.352, 20.617], [4.565, 4.134, 22.582], [9.817, 6.626, 20.811], [4.564, 1.693, 22.628], [9.817, 9.354, 20.615], [6.317, 8.098, 22.204], [5.101, 4.42, 14.89], [2.779, 5.112, 16.934], [2.816, 9.349, 20.617], [2.873, 1.056, 14.803], [8.757, 1.002, 14.316], [4.373, 2.803, 18.458], [8.186, 8.22, 18.492], [1.065, 5.509, 21.112], [9.817, 8.096, 22.198], [1.067, 4.135, 22.584], [1.066, 1.692, 22.63], [9.125, 9.618, 14.76], [2.816, 8.098, 22.204], [2.815, 1.375, 20.812], [9.251, 0.561, 17.058], [4.953, 1.437, 17.245], [9.816, 2.842, 22.211], [6.316, 2.841, 22.209], [4.293, 6.328, 15.264], [9.648, 7.825, 14.114], [8.065, 4.134, 22.585], [6.939, 4.336, 14.393], [2.814, 4.099, 20.628], [1.028, 7.24, 14.607], [2.603, 9.688, 14.364], [4.564, 0.259, 21.097], [1.061, 6.947, 22.633], [6.316, 1.376, 20.815], [1.041, 6.222, 17.062], [2.64, 3.925, 18.565], [8.066, 1.692, 22.632], [2.958, 9.44, 18.3], [1.17, 10.236, 18.894], [2.78, 7.854, 16.798], [0.151, 7.957, 17.537], [1.065, 9.387, 22.57], [9.839, 9.47, 18.436], [8.066, 0.262, 21.098], [4.431, 2.408, 15.507], [6.231, 7.488, 17.128], [2.98, 7.78, 14.607], [2.816, 2.841, 22.207], [9.13, 2.67, 15.383], [8.759, 4.741, 14.876], [0.258, 2.859, 16.415], [9.441, 8.647, 12.279], [7.926, 6.713, 17.401], [6.254, 4.11, 18.552], [6.949, 1.297, 13.462], [4.318, 4.784, 13.077], [7.823, 5.374, 18.662], [1.212, 1.77, 15.295]]}, "structure_after_r2SCAN": {"cell_angstrom": [10.5, 10.5, 28.0], "elements": "O O Si O Si O O O O O Si Si O O O O O O O Si O O Si O O O O O Si O O O O Si O Si O Si O O Si O O O Si O O O Si O Si Si Si Si Si O O O O O O O O O Si Si Si Si O Si O Si Hf O O O Hf Hf O O O O O O Hf Hf O O O O O O O O O O O O O O O Hf Hf O O Hf Hf O O Hf Hf O O O Hf O O Hf Hf Hf O Hf O O O O O Hf O O Hf Hf O Hf O O O O Hf Hf O O Hf Hf O Sc Ga O Ga Sc O O O O", "tags": "0001001101111000001110110011010100000101011001001011111111001111100000001122122121212221211112212222221121111222212211221121211222112111121211121111111111", "positions_angstrom": [[3.497, 2.172, 6.462], [4.709, 10.22, 8.789], [0.591, 2.062, 8.824], [7.54, 2.603, 9.625], [2.102, 1.363, 6.472], [1.678, 7.81, 5.364], [0.667, 2.098, 10.425], [3.146, 3.632, 10.88], [9.574, 1.588, 8.48], [8.418, 0.181, 10.629], [6.941, 4.069, 9.975], [9.37, 5.319, 11.666], [5.675, 4.013, 10.975], [1.025, 2.388, 5.806], [9.637, 4.157, 6.555], [4.038, 8.484, 6.016], [7.383, 0.137, 8.431], [5.687, 0.768, 6.622], [4.898, 8.584, 10.632], [4.267, 4.711, 11.395], [10.046, 6.307, 10.597], [10.448, 8.305, 9.097], [4.653, 1.008, 9.765], [8.065, 4.783, 10.887], [1.365, 6.654, 7.744], [8.922, 6.267, 8.175], [8.069, 8.047, 9.977], [2.35, 7.902, 10.018], [2.509, 8.99, 6.122], [10.193, 5.257, 15.983], [2.26, 10.498, 5.597], [3.241, 1.06, 10.573], [4.19, 7.248, 8.392], [8.236, 1.189, 9.299], [9.948, 6.637, 5.829], [6.011, 10.142, 7.763], [7.526, 5.428, 6.135], [3.918, 7.496, 9.956], [5.747, 3.474, 6.536], [5.064, 10.203, 13.014], [4.978, 2.168, 7.076], [9.029, 6.04, 13.092], [10.411, 4.108, 12.005], [4.911, 2.234, 8.719], [9.001, 5.64, 6.683], [6.894, 8.766, 12.169], [5.216, 6.1, 6.496], [1.629, 1.094, 8.02], [0.276, 2.547, 11.924], [0.963, 3.523, 8.184], [5.233, 8.804, 12.21], [9.332, 7.197, 9.432], [5.643, 1.141, 12.602], [3.099, 2.244, 11.666], [8.199, 9.141, 11.195], [4.139, 6.071, 10.61], [4.038, 7.972, 12.884], [1.771, 2.232, 12.64], [6.573, 4.87, 8.589], [2.074, 9.091, 7.674], [4.019, 8.647, 18.54], [5.772, 1.08, 10.957], [9.698, 1.667, 12.66], [4.249, 2.05, 12.831], [7.303, 1.437, 17.345], [6.244, 4.941, 6.982], [4.938, 7.596, 7.024], [1.471, 7.997, 8.67], [6.199, 8.6, 7.296], [1.042, 6.544, 6.145], [1.518, 5.007, 5.862], [0.704, 3.779, 6.581], [5.826, 9.563, 18.353], [4.188, 0.63, 18.705], [5.887, 7.255, 20.605], [9.387, 4.732, 20.415], [4.087, 7.046, 17.14], [7.637, 6.14, 20.897], [7.633, 10.019, 22.351], [7.555, 0.772, 18.803], [5.887, 4.731, 20.413], [8.308, 7.112, 15.567], [2.387, 7.254, 20.607], [6.529, 2.848, 17.39], [4.136, 6.141, 20.897], [0.635, 0.892, 20.883], [7.64, 7.58, 22.417], [5.348, 5.411, 16.651], [9.386, 2.011, 20.597], [2.867, 0.785, 16.581], [0.981, 3.262, 17.637], [6.038, 10.996, 16.799], [4.101, 5.905, 18.823], [4.134, 10.02, 22.355], [4.137, 7.579, 22.42], [0.848, 6.087, 18.674], [5.884, 9.983, 20.402], [4.135, 4.766, 22.366], [9.387, 7.257, 20.595], [4.134, 2.324, 22.412], [9.387, 9.986, 20.4], [5.887, 8.73, 21.988], [4.68, 4.892, 14.791], [2.441, 5.662, 16.703], [2.387, 9.981, 20.401], [2.401, 1.52, 14.707], [8.782, 1.346, 14.363], [3.999, 3.382, 18.312], [7.772, 8.806, 18.311], [0.636, 6.14, 20.896], [9.387, 8.728, 21.982], [0.637, 4.766, 22.368], [0.636, 2.324, 22.414], [9.074, 9.907, 14.623], [2.387, 8.729, 21.988], [2.386, 2.007, 20.596], [8.714, 1.016, 16.682], [4.475, 1.98, 17.106], [9.387, 3.473, 21.995], [5.886, 3.473, 21.993], [3.984, 6.839, 15.076], [9.398, 8.098, 14.009], [7.635, 4.766, 22.37], [6.492, 4.78, 14.248], [2.385, 4.73, 20.412], [0.775, 7.606, 14.54], [2.477, 10.177, 14.15], [4.135, 0.891, 20.881], [0.632, 7.579, 22.417], [5.886, 2.007, 20.599], [0.704, 6.786, 16.803], [2.266, 4.525, 18.361], [7.636, 2.324, 22.416], [2.492, 9.966, 18.128], [0.721, 10.848, 18.681], [2.432, 8.394, 16.584], [-0.182, 8.521, 17.396], [0.635, 10.019, 22.354], [9.424, 10.031, 18.212], [7.636, 0.894, 20.882], [3.87, 2.935, 15.388], [5.848, 8.064, 16.945], [2.696, 8.241, 14.379], [2.386, 3.473, 21.991], [8.767, 3.203, 15.268], [8.298, 5.144, 14.81], [-0.074, 3.408, 16.181], [9.437, 8.741, 12.146], [7.521, 7.264, 17.257], [5.851, 4.642, 18.377], [6.931, 1.511, 13.48], [3.963, 4.888, 12.944], [7.406, 5.956, 18.537], [0.559, 1.997, 15.085]]}, "run_times": ["melt and quench of 2 cells with the learned potential PET-MAD, 64 runs (154 atoms): 1,962 to 5,348 s each on 4 vCPUs (AMD EPYC, Intel Xeon).", "r²SCAN relaxation, 128 runs (154 atoms): 89 to 797 s each on 16 vCPUs (AMD EPYC, Intel Xeon).", "HSE06 single point, 4 runs (154 atoms): 390 to 873 s each on 16 vCPUs (AMD EPYC, Intel Xeon)."]}